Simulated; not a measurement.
{"formula": "Cu2ZnGeTeS3", "space_group": "Cm", "property": "lattice thermal conductivity", "of": {"temperature_K": 300}, "method": {"name": "the phonons' Boltzmann equation with three-phonon, four-phonon and isotope scattering, and wave-like tunnelling between branches, on forces from r²SCAN", "program": "The DFT code, phono3py 4.13 and FourPhonon 1.3, with our own scripts for the force constants", "known_error": "In our test of r²SCAN near 300 K on 44 crystals that are bonded in three dimensions, it lay typically 13% above single crystals' measured values and 50% above polycrystals', and one in ten was off by a factor of 2."}, "notes": ["Te and S are ordered here on sites with like surroundings, over which a real sample may mix them at random. The conductivity is the ordered model's. Scattering by disorder is left out, so the disordered alloy's may be several times lower, above all where it mixes unlike masses.", "The conductivity is a mean over directions, for the perfect lattice as it is at 0 K, whether or not that survives to this temperature.", "The force constants were fitted to the forces in 178 randomly displaced supercells, with Born charges found by perturbation theory with r²SCAN.", "The strongest bonds set the cubic forces' share, which says little of a loosely held atom.", "The carriers' medians are weighted by the heat that each mode carries, and that of the free path needn't be the product of the other two. These medians follow whichever modes still carry the heat, so more scattering can raise them.", "Branches are counted from the lowest at each wavevector.", "The phonons' mesh has 1,458 wavevectors, and a listed mode's share of the heat is that of all its equivalent wavevectors together. The modes nearest Γ also stand for the longer waves that the mesh misses, so their shares, and those of the lowest frequencies, depend on the mesh.", "Tunnelling between branches is in the conductivity, and is left out of the shares of the heat and of the medians.", "An element's sites are numbered in the order in which the structure lists them.", "Wavevectors q are in the reciprocal axes of the conventional cell.", "The values leave out spin–orbit coupling.", "The remaining notes are on the crystal's structure and ground state.", "r²SCAN puts Cu's and Ag's filled d levels too high, so such a compound's gap is typically 0.6 to 1.1 eV too narrow, and can close."], "values": {"conductivity_W_per_m_K": 6.4, "conductivity_by_axis_W_per_m_K": {"a": 7.2, "b": 5.8, "c": 6.5}, "principal_conductivities_W_per_m_K": [5.8, 6.3, 7.2], "isotopically_pure_conductivity_W_per_m_K": 6.5, "conductivity_in_100_nm_grains_W_per_m_K": 2.9, "conductivity_by_axis_within_one_100_nm_grain_W_per_m_K": {"a": 3.1, "b": 3.0, "c": 2.7}, "frequency_below_which_heat_is_carried_in_100_nm_grains_cm-1": {"50%": 48, "90%": 105}, "percent_of_heat_by_the_lowest_three_branches_in_100_nm_grains": 82, "lattice_thermal_diffusivity_mm2_per_s": 3.4, "isochoric_heat_capacity_MJ_per_m3_K": 1.87, "heat_carriers": {"median_free_path_nm": 130, "median_speed_km_per_s": 2.5, "median_lifetime_ps": 48, "percent_of_heat_capacity_that_carries_half_the_heat": 0.43}, "frequency_below_which_heat_is_carried_cm-1": {"50%": 36, "90%": 62}, "percent_of_heat_by_frequency_cm-1": {"0 to 20": 17, "20 to 30": 14, "30 to 40": 25, "40 to 50": 18, "50 to 60": 15, "60 to 70": 3, "70 to 80": 1, "80 to 90": 1, "90 to 100": 1, "over 100": 5}, "percent_of_heat_by_branch": {"1": 33, "2": 33, "3": 26, "4": 1, "5": 1, "6": 1, "7 to 24": 6}, "modes_that_carry_the_most_heat": [{"branch": 3, "at": "q = (1/9, 0, 0)", "equivalent_wavevectors": 2, "frequency_cm-1": 31, "speed_km_per_s": 5.2, "lifetime_ps": 130, "percent_of_heat": 3.6}, {"branch": 3, "at": "q = (1/9, 0, −1/9)", "equivalent_wavevectors": 2, "frequency_cm-1": 31, "speed_km_per_s": 5.1, "lifetime_ps": 110, "percent_of_heat": 2.9}, {"branch": 3, "at": "q = (1/9, 1/9, −1/9)", "equivalent_wavevectors": 4, "frequency_cm-1": 36, "speed_km_per_s": 4.6, "lifetime_ps": 71, "percent_of_heat": 2.5}, {"branch": 3, "at": "q = (1/9, 1/9, 0)", "equivalent_wavevectors": 4, "frequency_cm-1": 36, "speed_km_per_s": 4.6, "lifetime_ps": 69, "percent_of_heat": 2.4}, {"branch": 1, "at": "q = (1/9, 0, −1/9)", "equivalent_wavevectors": 2, "frequency_cm-1": 14, "speed_km_per_s": 2.4, "lifetime_ps": 380, "percent_of_heat": 2.3}, {"branch": 3, "at": "q = (0, 0, 1/9)", "equivalent_wavevectors": 2, "frequency_cm-1": 31, "speed_km_per_s": 4.5, "lifetime_ps": 100, "percent_of_heat": 2.2}, {"branch": 2, "at": "q = (1/9, 0, 0)", "equivalent_wavevectors": 2, "frequency_cm-1": 14, "speed_km_per_s": 2.6, "lifetime_ps": 300, "percent_of_heat": 2.1}, {"branch": 1, "at": "q = (1/9, 1/9, 0)", "equivalent_wavevectors": 4, "frequency_cm-1": 18, "speed_km_per_s": 2.9, "lifetime_ps": 140, "percent_of_heat": 2.0}], "heat_capacity_weighted_anharmonic_linewidth_percent_of_frequency": 2.7, "cubic_forces_at_classical_thermal_displacements_percent_of_harmonic": 21, "four_phonon_percent_of_heat_carrying_phonons_scattering": 14, "tunnelling_percent_of_conductivity": 2}, "structure": {"cell": {"a": 7.785, "b": 7.657, "c": 6.694, "beta": 124.89}, "sites": [["Cu", "4b", 0, 0.2198, 0], ["Zn", "2a", 0.4911, 0, 0.457], ["Ge", "2a", 0.9678, 0, 0.4671], ["Te", "2a", 0.3682, 0, 0.7469], ["S", "2a", 0.8589, 0, 0.7168], ["S", "4b", 0.3564, 0.2598, 0.2177]], "relaxed_in": "r²SCAN", "starting_structure": "a calculated one from the Open Quantum Materials Database"}, "ground_state": {"method": "r²SCAN", "program": "dft", "energy_above_hull_meV_per_atom": 52, "magnetic_order": "none"}, "notes_on_the_results": {"notes": ["The direction of the lowest principal value lies along b.", "The conductivity would be 16% higher without four-phonon scattering, and unchanged in the relaxation-time approximation.", "Our own correction for the longest sound waves, which phono3py's mesh samples poorly, gives 16% of the conductivity.", "The grains' walls are taken to scatter every phonon. The conductivity in grains includes 0.12 W/(m K) of tunnelling, which was calculated again with the walls' scattering added to the modes' widths. The values by axis within one grain include tunnelling.", "By the fitted force constants, the lowest optical mode at Γ is 72 cm⁻¹, moving the atoms mostly along b, with 34% of its kinetic energy on Zn, 25% on Cu, 16% on Te, 13% on Ge and 11% on S (11% on S2); and the lowest mode of the waves that double the cell, at the zone-boundary point q = (1, 0, 0), is 50 cm⁻¹, moving the atoms mostly along b, with 49% of its kinetic energy on Cu and 42% on Te. A mode can be low because its atoms are heavy, so these shares needn't show which atom is held most loosely.", "A separate calculation of its harmonic spectrum, by frozen waves, found no imaginary mode at its own wavevectors."]}, "run_times": {"this_property": ["Drawing of randomly displaced supercells: 2 s on 4 vCPUs (AMD EPYC).", "r²SCAN single point, 182 runs: from 11 s (24 atoms, 40 k-points) to 49 s (40 atoms, 60 k-points) on 16 vCPUs (AMD EPYC), summing to 68 min.", "r²SCAN DFPT permittivity and Born charges with their ground state (8 atoms, 245 k-points, further k-points of its own for the field's response): 93 s on 16 vCPUs (AMD EPYC).", "phono3py and FourPhonon, phonon Boltzmann transport with three-phonon scattering and randomly sampled four-phonon processes, after a fit of force constants to given forces (8 atoms, 1,458 three-phonon q-points): 5.4 min on 16 vCPUs (Intel Xeon).", "Together these used 20 vCPU-hours."]}}